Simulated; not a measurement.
{"formula": "BiInO3", "space_group": "Pcca", "property": "Seebeck coefficient against doping and temperature", "of": {"carriers": "electrons"}, "method": {"name": "Boltzmann equation at a constant relaxation time, on HSE06's bands with spin–orbit coupling, as our own script fitted them to its levels and r²SCAN's", "program": "The DFT code and BoltzTraP2 26.3.1", "known_error": "In our only tests with gaps over 1 eV in r²SCAN, on three oxides and TiCoSb, whose gaps reach 2.2 eV, it fell short of all 14 measured coefficients, typically by a third. Our checks add no k-points between the lines that a note describes, so a value can occasionally be off by several times what they show, above all where many bands cross near an edge, as in a supercell."}, "notes": ["Each mass is that of one parabolic band with as many electrons and the same conductivity or Seebeck coefficient.", "The values without an axis are for grains of all orientations side by side.", "While one sign of carrier conducts, the coefficient depends on how the relaxation time changes with energy, and not on its length. The second set of values has scattering in proportion to the density of states, which in doped crystals missed measurements by more, nearly always falling short, and sometimes had the wrong sign.", "The highest power factor is sought among the dopings of 10¹⁷ to 10²¹ per cm³ that give the coefficient the carriers' own sign, and leave the Fermi level within 0.5 eV of the gap.", "Doping only moves the Fermi level in the static crystal's bands, which is crude at 10²¹ per cm³. Phonon drag and polarons are left out, and whether the crystal can be so doped or so heated isn't calculated.", "The remaining notes are on the crystal's structure and ground state.", "The gap of an oxide of Zn, Cd, In or tetravalent Sn in r²SCAN is often half the real one.", "With spin–orbit coupling a gap in r²SCAN is usually too narrow, so it needn't be nearer the real one than the gap without."], "structure": {"cell": {"a": 5.505, "b": 5.458, "c": 10.388}, "sites": [["Bi", "4d", 0.25, 0, 0.1107], ["In", "4e", 0.25, 0.5, 0.3727], ["O", "4c", 0, 0.3342, 0.25], ["O", "8f", 0.059, 0.2286, 0.9669]], "relaxed_in": "r²SCAN", "starting_structure": "a calculated one from the Alexandria database"}, "values": {"net_doping_per_cm3": [1e+18, 1e+19, 1e+20, 1e+21], "seebeck_coefficient_microvolt_per_K": {"300 K": [-358, -172, -50, null], "600 K": [-449, -256, -96, null], "900 K": [-504, -308, -133, null]}, "seebeck_coefficient_with_scattering_by_density_of_states_microvolt_per_K": {"300 K": [-312, -132, -28, null], "600 K": [-399, -208, -59, null], "900 K": [-450, -256, -87, null]}, "seebeck_coefficient_by_axis_microvolt_per_K": {"a": {"300 K": [-359, -173, -51, null], "600 K": [-450, -256, -97, null], "900 K": [-505, -310, -135, null]}, "b": {"300 K": [-356, -171, -48, null], "600 K": [-446, -253, -92, null], "900 K": [-499, -304, -128, null]}, "c": {"300 K": [-359, null, -51, null], "600 K": [-450, -257, -97, null], "900 K": [-505, -310, -135, null]}}, "conductivity_over_relaxation_time_1e18_per_ohm_m_s": {"300 K": [0.079, 0.78, 7.1, null], "600 K": [0.076, 0.75, 6.9, null], "900 K": [0.072, 0.72, 6.7, null]}, "conductivity_over_relaxation_time_by_axis_1e18_per_ohm_m_s": {"a": {"300 K": [0.09, 0.89, 8.2, null], "600 K": [0.087, 0.86, 8.0, null], "900 K": [0.083, 0.83, 7.8, null]}, "b": {"300 K": [0.071, 0.7, 6.1, null], "600 K": [0.067, 0.66, 5.9, null], "900 K": [0.063, 0.62, 5.7, null]}, "c": {"300 K": [0.076, null, 7.0, null], "600 K": [0.073, 0.73, 6.8, null], "900 K": [0.071, 0.7, 6.6, null]}}, "fermi_level_above_the_conduction_band_bottom_eV": {"300 K": [-0.04, 0.03, 0.21, null], "600 K": [-0.14, -0.01, 0.2, null], "900 K": [-0.26, -0.07, 0.18, null]}, "conductivity_mass_in_electron_masses": {"300 K": [0.36, 0.36, 0.4, null], "600 K": [0.37, 0.38, 0.41, null], "900 K": [0.39, 0.39, 0.42, null]}, "seebeck_mass_in_electron_masses": {"300 K": [0.35, 0.35, 0.36, null], "600 K": [0.35, 0.36, 0.37, null], "900 K": [0.36, 0.36, 0.37, null]}, "highest_power_factor_over_relaxation_time_1e10_W_per_m_K2_s": {"300 K": 2.4, "600 K": 6.7, "900 K": 12}, "doping_at_that_power_factor_per_cm3": {"300 K": 2e+19, "600 K": 5e+19, "900 K": 9e+19}, "seebeck_coefficient_at_that_power_factor_microvolt_per_K": {"300 K": -135, "600 K": -133, "900 K": -138}, "gap_of_these_bands_eV": 2.42}, "ground_state": {"method": "r²SCAN", "program": "dft", "energy_above_hull_meV_per_atom": 70, "magnetic_order": "none"}, "notes_on_the_results": {"notes": ["The bands are r²SCAN's, corrected by a fit to HSE06's own levels at 38 k-points. Near the edges the fit misses a point that is left out of it by about 3 meV, on average.", "The bands have a gap of 2.42 eV, against a gap of 1.74 eV in r²SCAN with spin–orbit coupling.", "Within 0.3 eV of their bottom, the conduction bands have minima at the zone-boundary point k = (0, 0.5, 0) (one valley). Here k is in the reciprocal axes of the conventional cell. Valleys with a barrier of under 15 meV between them count as one. Where two bands cross, the interpolation can make the crossing look like a valley.", "The sums count the calculated bands' states within 1.2 eV of the band edges, with BoltzTraP2's limit on the Fermi function's argument (fd._FD_XMAX) set to 60. For the second set, our script finds the mean squared velocity at each energy in bins of 0.005 meV, on up to eight randomly shifted k-meshes.", "BoltzTraP2 interpolated the bands from 365 k-points that symmetry leaves distinct, and misses further points near the edges by about 1 meV. The crystal's lattice planes lie up to 10.4 Å apart, so each k-point near a band edge was put on a line of 12 across the zone, at right angles to those planes. As a check, the sums were repeated with lines of half as many, and with a Fourier series that is smoother from one line to the next, each time with other random shifts. That changes the given tables of Seebeck coefficients and conductivities by 4% or less, with a coefficient's size taken as at least 86 μV/K and at most 500. Any that it changes by over 5%, or doesn't give, is null, as is an axis's coefficient wherever its conductivity is. So is any mass or power factor that rests on one, or itself changes by over 10%, or whose best doping isn't settled.", "A Seebeck coefficient is also null where the Fermi level would lie over 0.5 eV beyond the gap, which wasn't calculated.", "The remaining notes are on the crystal's structure and ground state.", "Another structure of this formula, one from the Materials Project in space group Pna2_1, lies 42 meV per atom below the crystal."]}, "run_times": {"this_property": ["r²SCAN+SOC single point with band energies, 5 runs (20 atoms, 36 k-points): from 19 s (bands at 8 k-points) to 58 s (bands at 36 k-points) on 16 vCPUs (Intel Xeon), summing to 3.4 min.", "Gaussian-process model of a hybrid's correction to the bands, 3 runs: 2 to 3 s each on 4 vCPUs (Intel Xeon), summing to 7 s.", "HSE06+SOC single point with band energies, 4 runs (20 atoms, 18 k-points, light settings): from 99 s (bands at 6 k-points) to 2.1 min (bands at 9 k-points) on 32 vCPUs (Intel Xeon), summing to 7.4 min.", "r²SCAN+SOC single point with band energies, 3 runs (20 atoms, 36 k-points): from 61 s (bands at 70 k-points) to 2.2 min (bands at 71 k-points) on 16 vCPUs (Intel Xeon), summing to 4.5 min.", "BoltzTraP2, band interpolation and Boltzmann transport, 3 runs (20 atoms, 6 bands): from 10 s to 11 s (both of those: 365 irreducible k-points) on 4 vCPUs (AMD EPYC), summing to 31 s.", "BoltzTraP2, band interpolation and search for valleys (20 atoms, 6 bands, 159 irreducible k-points): 5 s on 4 vCPUs (AMD EPYC).", "Together these used 6.1 vCPU-hours."]}}